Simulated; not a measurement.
{"formula": "WRuRhIr", "space_group": "Pmmm", "property": "Bader charges", "method": {"name": "r²SCAN, with Bader's analysis of the density", "program": "our DFT code", "known_error": "In our tests on over 100 crystals, our DFT code's and VASP's mean charges of an element differed by 0.01 e in the median, and by about 0.3 e at most, in perchlorates, where our DFT code's match a calculation with all the electrons."}, "notes": ["A Bader charge is not an oxidation state: in a salt it's usually smaller, and in an alloy it also counts how the atoms share the space.", "Our own script averages the atoms' charges, and gives any maximum of the density on a bond between two like atoms of a non-metal or metalloid to those atoms.", "Electrons between the atoms, as in an electride, count as an atom's unless the density has a maximum there.", "The values leave out spin–orbit coupling."], "values": {"mean_charges_e": {"W": 1.15, "Ru": -0.11, "Rh": -0.34, "Ir": -0.7}, "mean_basin_volumes_Å3": {"W": 12.7, "Ru": 13.8, "Rh": 14.0, "Ir": 16.2}}, "structure": {"cell": {"a": 3.806, "b": 3.834, "c": 3.888}, "sites": [["W", "1a", 0, 0, 0], ["Ru", "1f", 0.5, 0.5, 0], ["Rh", "1g", 0, 0.5, 0.5], ["Ir", "1d", 0.5, 0, 0.5]], "relaxed_in": "r²SCAN", "starting_structure": "a calculated one from the Alexandria database"}, "ground_state": {"method": "r²SCAN", "program": "our DFT code", "energy_above_hull_meV_per_atom": 57, "magnetic_order": "none"}, "run_times": {"this_property": ["Our DFT code, r²SCAN single point with Bader charges (4 atoms, 3,456 k-points): 44 s on 4 vCPUs (Intel Xeon)."]}}